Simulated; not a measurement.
{"formula": "MgCoF6", "space_group": "P-31c", "property": "magnetic ground state among collinear orders", "method": {"name": "r²SCAN+U (U = 2.3 eV on Co)", "program": "dft", "known_error": "On oxides and halides with a U in our tests, it told rightly whether a magnet has a net moment or is an antiferromagnet in 158 of 184, missed measured ordered moments by 0.3 μB on average, and gave an order to 10 of 11 that really have none. Its competing phases and elements may have used any of our builds. Put on one zero, their energies agreed within 0.13 meV per atom in nine of ten, but about one magnetic run in fifty ended in another state."}, "notes": ["The moments are spins alone, and a site's is that within a sphere whose radius is about 0.4 of its atom's shortest bond.", "In our tests on five chlorides and bromides, the gap in r²SCAN with a U was up to 1.5 eV too narrow. We have tested no fluoride, whose gap may be several eV too narrow."], "caution": "Some of these results are doubtful; see the notes after them.", "values": {"magnetic_order": "antiferromagnetic", "kind_of_order_is_decided_in_this_method": true, "net_moment_μB_per_formula_unit": 0.0, "site_moments_μB": {"Co": [0.88, -0.88]}, "list_of_orders": [{"order": "the ground state's order (spins opposed in all of the Co–Co pairs at 4.41 Å and 2/3 at 4.78 Å)", "energy_meV_per_magnetic_atom": -3.2}, {"order": "spins opposed in all of the Co–Co pairs at 4.41 Å and none at 4.78 Å", "energy_meV_per_magnetic_atom": -2.7}, {"order": "spins opposed in half of the Co–Co pairs at 4.41 Å and 2/3 at 4.78 Å", "energy_meV_per_magnetic_atom": -1.8}, {"order": "spins opposed in half of the Co–Co pairs at 4.41 Å and none at 4.78 Å", "energy_meV_per_magnetic_atom": -1.4}, {"order": "parallel spins", "energy_meV_per_magnetic_atom": 0}]}, "structure": {"cell": {"a": 4.778, "c": 8.826}, "sites": [["Mg", "2c", "1/3", "2/3", 0.25], ["Co", "2b", 0, 0, 0], ["F", "12i", 0.0137, 0.3122, 0.1165]], "relaxed_in": "r²SCAN+U (U = 2.3 eV on Co)", "starting_structure": "a calculated one from the Alexandria database"}, "ground_state": {"method": "r²SCAN+U", "program": "dft", "energy_above_hull_meV_per_atom": 11}, "notes_on_the_results": {"notes": ["By their coarse meshes of k-points, the list's energies can be several meV off.", "The crystal lies 11 meV per atom above another structure of this formula, one from the Materials Project in space group R-3.", "Spins are opposed in all of the Co–Co pairs at 4.41 Å and in 2/3 at 4.78 Å. The spins form alternating (102) layers, 3.0 Å apart.", "This is the lowest state found from 13 collinear starts. The list's distances and energies, per Co, are from rougher runs with fewer k-points, on the structure relaxed from parallel spins. With the full k-points, and relaxed only where that promised a gain, this state lies 3.1 meV per Co below parallel spins. Relaxing this order promised next to no gain, so its structure is the one to which the parallel start relaxed. The list leaves out further states, from −0.3 up.", "The electrons with a U may settle in several states, and this is the lowest that a search found in this cell. With parallel spins, the high-spin state, with moments of up to 3.4 μB, lies 29 meV per atom higher."]}}